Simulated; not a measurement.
{"formula": "SiO2", "space_group": "P4_32_12", "property": "point defect", "of": {"defect": "Si vacancy", "site": ["Si", "4a", 0.085, 0.085, 0]}, "method": {"name": "r²SCAN supercell at one k-point, searched from several starting structures in PBEsol, corrected for its size, and set against HSE06's band edges", "program": "VASP 6.6.1, with our DFT code for the band edges and the permittivity, and pydefect 0.10.1 for the correction", "known_error": "This sort of defect wasn't checked systematically, but donors' levels deeper than 0.1 eV were 0.4 eV from measured ones on average, and anion vacancies' 0.6 eV; formation energies were 0.5 eV off for Schottky and Frenkel pairs, nearly all in halides, and a like calculation of neutral oxygen vacancies was 0.8 eV off."}, "notes": ["The remaining notes are on the crystal's structure and ground state.", "A real form can lie above another if it is made at high pressure or temperature. DFT can also misrank two forms, as r²SCAN puts rutile above anatase, and hcp Co above bcc.", "The gap in r²SCAN is typically 20 to 30% too narrow, by our tests."], "caution": "Some of these results are doubtful; see the notes after them.", "values": {"stable_charges": null, "transition_levels": null, "formation_energy_with_fermi_level_at_valence_band_top_eV": null, "formation_energy_with_fermi_level_in_mid_gap_eV": null}, "structure": {"cell": {"a": 7.528, "c": 8.642}, "sites": [["Si", "4a", 0.085, 0.085, 0], ["Si", "8b", 0.1194, 0.675, 0.9991], ["O", "8b", 0.0577, 0.3752, 0.4042], ["O", "8b", 0.1191, 0.8835, 0.4522], ["O", "8b", 0.136, 0.2058, 0.147]], "relaxed_in": "r²SCAN", "starting_structure": "a measured one from the Crystallography Open Database"}, "ground_state": {"method": "r²SCAN", "program": "our DFT code", "energy_above_hull_meV_per_atom": 11, "magnetic_order": "none"}, "notes_on_the_results": {"notes": ["Charges from +2 to −4 were calculated, in a supercell of 72 atoms whose images lie 10.6 Å apart. There, at one mean-value k-point, away from Γ, VASP relaxed 60 defect structures with PBEsol, and then, with r²SCAN, the best at each charge that the defect held. A relaxation stops, often at its first step in the second functional, once it is predicted to gain under 4 meV more in the first or 8 meV in the second, and that gain is counted. One that runs out of steps may have up to 50 meV left. The size correction (after Kumagai and Oba) uses a static permittivity of 4.0 to 4.5 by axis. Each of two sites of Si had its own search through the charges. The numbers here are for the site Si1.", "The band edges are HSE06's, by our DFT code, 7.6 eV apart. Aligned by the mean electrostatic potential, HSE06's valence-band top lies 0.88 eV below r²SCAN's, and its conduction-band bottom 0.33 eV above r²SCAN's, whose gap is 6.36 eV with the supercell's settings. Unless it is said below, a deep level stays put while those edges move, so its depth changes by that edge's shift.", "The defect's levels aren't settled, since at a charge of +1, 0, −2 and −4 the whole cell rearranged. Started from the same rearrangement, the perfect supercell gains nothing that matters in PBEsol, so the rearrangement is the defect's own, and reaches too far for this cell.", "The study goes on without counting those runs of the defect, so none of the numbers below is settled. That leaves no calculated state at a charge of −4, though one there may be stable. It may lie far lower, so any formation energy below may be far too high, and any charge beyond those that were calculated is a guess. As the Fermi level rises through the gap, the defect's charge goes from +2 to +1, then 0, then −1, then −2. (+2/+1) lies 0.38 eV above the valence-band top and 7.19 eV below the conduction-band bottom. (+1/0) lies 1.94 eV above the valence-band top and 5.63 eV below the conduction-band bottom. (0/−1) lies 3.23 eV above the valence-band top and 4.34 eV below the conduction-band bottom. (−1/−2) lies 4.82 eV above the valence-band top and 2.75 eV below the conduction-band bottom.", "At a charge of −2, one O atom nearby moves 1.0 Å, and then has 1 O at 1.48 Å and 1 Si at 1.69 Å, while 5 other O atoms move 0.5 to 1.0 Å. At a charge of −1, with one unpaired electron and 93% of the atoms' spin on two O, one O atom nearby moves 1.1 Å, and then has 1 O at 1.47 Å and 1 Si at 1.69 Å, while 3 other O atoms move 0.5 to 1.1 Å. At a charge of 0, with two unpaired electrons and 88% of the atoms' spin on two O, one O atom nearby moves 1.0 Å, and then has 1 O at 1.50 Å and 1 Si at 1.71 Å, while 4 other O atoms move 0.5 to 0.9 Å. At a charge of +1, with one unpaired electron and 72% of the atoms' spin on one O, one O atom nearby moves 1.9 Å, into the empty site, and then has 2 O at 1.43 Å. At a charge of +2, one O atom nearby moves 2.0 Å, into the empty site, and then has 3 O at 1.44 to 1.55 Å.", "Formation energy, not settled: 8.46 eV with the Fermi level in mid-gap (6.69 eV at the valence-band top and 1.92 eV at the conduction-band bottom), under the conditions of growth that favour the defect most, with a chemical potential, counted from the element at 0 K, of −6.83 eV for Si, in equilibrium with O₂ gas at 1000 K and 1 bar. Under the conditions that favour it least, it costs 6.83 eV more.", "At a charge of 0 the defect can capture an electron from the conduction-band bottom, which frees 4.34 eV. Its luminescence isn't settled, since its levels aren't, so these numbers are only for information. The atoms then move, by 3.3 amu^½ Å in mass-weighted distance, and give 0.99 eV to phonons, so the emission peaks at 3.34 eV. Of that relaxation, 0.39 eV is the correction for the cell's size, mostly for the ions' polarisation beyond it. The motion and its forces are only those within the cell. By the forces that set off that motion, the phonons' mean energy is 95 meV, and so the Huang–Rhys factor is 10. That makes the band 0.72 eV wide at half its height in the cold, and 0.74 eV at 300 K. The two states' parabolas cross 2.8 eV up, which is the classical barrier to capture without light. Any error in HSE06's gap passes into these energies.", "At a charge of +1, 0, −1, −2 and −4 at least one starting structure didn't settle, or rearranged the whole cell, and is left out. At a charge of −2 or above, the vacancy's holes can bond the anions around it in many ways. So further starting structures brought those anions together, or moved one towards the empty site. The most promising new structures, if any, were also relaxed in r²SCAN, and count where it finds them clearly lower. A still lower one isn't ruled out.", "The levels on the other site are only for information, and are from r²SCAN's energies, counted from HSE06's valence-band top. On Si2 it costs 1.54 eV more in mid-gap, and has (+2/+1) at 0.75 eV; (+1/0) at 2.58 eV; (0/−2) at 3.95 eV, though that isn't settled. On Si2 the levels aren't settled, since at a charge of +2, +1, 0, −1, −2 and −4 the whole cell rearranged. Started from the same rearrangement, the perfect supercell gains nothing that matters in PBEsol, so the rearrangement is the defect's own, and reaches too far for this cell. So a lower state on another site may have been missed.", "These further numbers aren't settled. States at a charge of +1, 0, −2 and −4 aren't counted, since the whole cell rearranged. If they are counted, then by r²SCAN's own states, at +2, +1, 0, −1, −2 and −4, (+1/0) lies 1.67 eV above the valence-band top, (0/−2) lies 3.48 eV below the conduction-band bottom and (−2/−4) lies 1.73 eV below the conduction-band bottom. The formation energy in mid-gap is then 7.70 eV, under the conditions of growth that favour the defect most.", "Each charge's spin was chosen at a k-point that splits degenerate levels, and in PBEsol unless another came close there, so a higher one may be the true one. At a charge of +2 it has in effect become O on Si's site beside a vacancy of O. No barrier to that change was calculated, so a plain vacancy may persist, with other levels. Only the nearest neighbours are listed, so longer bonds may be left out. An element's sites are numbered in the order in which the structure lists them.", "The remaining notes are on the crystal's structure and ground state.", "The crystal lies 11 meV per atom above another structure of this formula, a measured one (COD 9005017) in space group P3_221."]}, "run_times": {"this_property": ["Our DFT code, r²SCAN single point (36 atoms, 3×3×3 k-mesh): 13 s on 4 vCPUs (AMD EPYC).", "Our DFT code, HSE06 single point with band energies (36 atoms, 3×3×3 k-mesh, bands at 5 k-points): 2.6 min on 16 vCPUs (AMD EPYC).", "Our DFT code, r²SCAN single point with band energies (36 atoms, 54 k-points, bands at 4 k-points): 11 s on 16 vCPUs (AMD EPYC).", "Our DFT code, r²SCAN DFPT Γ-point phonons, permittivity and Born charges with their ground state (36 atoms, 3×3×3 k-mesh, further k-points of its own for the field's response): 1.8 min on 16 vCPUs (AMD EPYC).", "pydefect, finite-size charge corrections, 56 runs: 2 to 3 s each on 4 vCPUs, summing to 2.2 min.", "Its runs, timed or not, include those on the perfect crystal, and any on an element, but not those behind its hull of competing phases."]}}